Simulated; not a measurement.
{"material": "amorphous Mo₅₂Ta₃₆B₁₂", "family": "amorphous metals", "design": {"base": "Mo", "second": "Ta", "second_percent": 36, "third": "B", "third_percent": 12, "fourth": null, "fourth_percent": 0}, "nominal_atomic_percent": {"B": 12.0, "Mo": 52.0, "Ta": 36.0}, "method": "The learned potential PET-MAD-S 1.6 cooled 6 melts of about 100 atoms (starting temperature 4500 K) at 120 K/ps, with its pressure corrected to DFT's, to 45% of their starting temperature, and then to 300 K in a few ps. r²SCAN then relaxed each glass's atoms and volume at 0 K. So fast a quench leaves more disorder than a real glass has, and the composition may really crystallise or unmix. VASP then calculated the cells in r²SCAN at one k-point, without spin. A cell counts as relaxed if no force is over 0.15 eV/Å. For the moduli, our DFT code relaxed the atoms of each cell further, to a tolerance of 0.01 eV/Å, in r²SCAN at one k-point, at VASP's volume and with spin treated as in VASP. In the cells that gave moduli, atoms moved by up to 0.32 Å, so some of the moduli are of a slightly different structure from the other values'. Our DFT code then relaxed the atoms again under each of six strains, at ±1%. A cell gives no moduli if an atom then moves by over 0.15 Å. The cells that stay elastic may be stiffer than the others. One k-point is coarse for a metal, so a finer mesh could move the moduli either way. The moduli are Voigt's averages, an upper bound. Neighbours are counted within the mean of their solid-angle shells (but within 0.4 Å of the sum of their covalent radii for a pair of B or P with B, Si, P or Ge), and their means are over the atoms. The mean bond length averages each kind of bond's median. The formation energy is from the elements' crystals and molecules, whose runs had their own cutoff and k-meshes, with no correction.", "check_against_measurements": {"summary": "Against measurements on amorphous metals, this method's mean error, and its root-mean-square error in a change, were: density 3% high and 9% (31 cases); Young's modulus 9% low and 17% (58 cases, and 2 with no value). Over amorphous materials of all sorts, they were 1% high and 2% for 50 bond lengths, and 1% high and 13% for 53 coordination numbers. No formation energy or thermal conductivity was compared. Magnetisations were compared almost only for alloys rich in Fe, Co and Ni. The spins start parallel, so a dilute alloy can keep a moment here and really be no ferromagnet, as Co₄₅Y₅₅ did, with 0.12 T. Moduli for which DFT relaxed the atoms under strain, as here, weren't compared with measurements. In those that were, a learned potential proposed how the atoms shift, which relaxes them less fully, and so gives stiffer values. So this record's method is probably further below measured moduli, on average, than that comparison shows.", "properties": {"density": {"bar": "missed, with an error in a change of 9%, against a bar of 5.5% and 80% for predicting no change", "least_change_taken_as_resolved": "10%"}, "Young's modulus": {"bar": "unchecked", "least_change_taken_as_resolved": "22%"}}}, "density_g_per_cm3": {"mean": 12.219, "standard_error": 0.009, "cells": 6}, "youngs_modulus_gpa": {"mean": 150.408, "standard_error": 4.555, "cells": 4}, "mean_coordination": {"mean": 12.447, "standard_error": 0.038, "cells": 6}, "mean_bond_length_angstrom": {"mean": 2.848, "standard_error": 0.003, "cells": 6}, "formation_energy_ev_per_atom": {"mean": 0.091, "standard_error": 0.006, "cells": 6}, "reuss_lower_bound_on_youngs_modulus_gpa": 146.071, "neighbours": {"B": {"B": {"number": 0.139, "median_distance_angstrom": 1.75}, "Mo": {"number": 4.681, "median_distance_angstrom": 2.354}, "Ta": {"number": 3.458, "median_distance_angstrom": 2.42}}, "Mo": {"B": {"number": 1.08, "median_distance_angstrom": 2.354}, "Mo": {"number": 6.622, "median_distance_angstrom": 2.892}, "Ta": {"number": 5.09, "median_distance_angstrom": 2.942}}, "Ta": {"B": {"number": 1.153, "median_distance_angstrom": 2.42}, "Mo": {"number": 7.352, "median_distance_angstrom": 2.942}, "Ta": {"number": 4.833, "median_distance_angstrom": 3.01}}}, "notes_on_the_results": {"remarks": ["Cell 3 gave no elastic constants. An atom moved by over 0.15 Å under a strain of 1%, which doesn't count as elastic.", "Cell 6 gave no elastic constants. An atom moved by over 0.15 Å under a strain of 1%, which doesn't count as elastic."]}, "run_times": ["tight r²SCAN relaxation in our DFT code, 6 runs (100 atoms): 38 to 122 s each on 16 vCPUs (AMD EPYC, Intel Xeon).", "r²SCAN relaxations in our DFT code at a strain of each sign, 28 runs (100 atoms): 78 to 357 s each on 16 vCPUs (AMD EPYC, Intel Xeon)."]}